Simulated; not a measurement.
{"material": "amorphous AlGaO₃ on monolayer WS₂", "family": "amorphous insulators on monolayer channels", "design": {"channel": "WS2", "host": "Al", "guest": "Ga", "share": 0.5, "nitrogen": 0}, "what": "one periodic stack of amorphous AlGaO₃ and monolayer WS₂, with two interfaces", "formula": "Al27Ga27W12H8O85S24", "method": "A stack is periodic, with one perfect trigonal prismatic sheet of 12 formula units between the two faces of a film of the insulator. The film was melted and quenched alone by the learned potential PET-MAD, with every mass set to 25 u, and four hydrogens on each face, which extra anions balance (two H₂O in an oxide). Restraints kept it within 21 Å, the anions apart, and each hydrogen on an anion near its face. That potential, with D3's dispersion, laid the sheet on the film and set the stack's height. Then r²SCAN+rVV10 relaxed its atoms for up to about eight steps at Γ, and r²SCAN at one other k-point lined up the sheet and the film's middle by the potentials at their atoms. The insulator's edges are medians over 6 cells of the glass alone, which PET-MAD quenched and r²SCAN relaxed. They are from PBE0 with 1/ε∞ of exact exchange, in one snapshot of PET-MAD's zero-point and 300 K vibrations. The sheet is cut from the 2H crystal, as r²SCAN+rVV10 relaxes that. Its edges are the free sheet's in HSE06, each moved as spin–orbit coupling moves r²SCAN's. The code is our DFT code, but for the crystal, the spin–orbit shifts and the glass's ε∞, which are VASP's.", "check_against_measurements": {"summary": "This method failed its check, against 20 barriers for holes by photoemission on MoS₂ and WS₂ of one or more layers. A change of insulator was 1.31 eV off (root mean square), where 0.5 was allowed and predicting no change gives 1.28. The values were 1.0 eV off, and the worst, one each of TiO₂ and ZnO, 2.5 eV. Three changes of channel on silica were 0.95 eV off, against 0.57. Six conduction edges by internal photoemission were from 0.4 eV too low to 1.4 eV too high. These figures are from before hydrogen was tethered to the anions in the melt. The channel's gap, which the barrier for electrons subtracts, is unchecked, as are the density, the permittivity and the bonds.", "properties": {}}, "caveats": ["The barriers rest on the dipoles of the film's faces, which the potential and the assumed amount of hydrogen set, and the standard errors leave that out. The potential feels no long-range field, and nothing keeps a film unpolarised. So a stack's barriers are for the film's middle, between faces whose own can differ by 2 eV. An insulator that is grown on a sheet may meet it quite differently, and its screening of the sheet's gap isn't included.", "A stack has a gap if r²SCAN gives it over 0.3 eV at its one k-point. The others are averaged in, and the mean is unsound if they are the majority.", "By our own rule, a cell is partly crystallised if its cations' strongest Bragg peak is over half a perfect crystal's. Glassy ones have 0.15 to 0.4 of it, and some lie between.", "The hybrid's gaps of these glasses can miss those of real films by about 2 eV either way. Silica's is 9.9 eV against a measured 8.9 (Afanas'ev and Stesmans, 2000).", "The quick quench leaves defects in some films, such as molecules of water, or silicon with under four anions."], "against_photoemission": "This very pair wasn't compared. In the check's Al₂O₃ on monolayer WS₂, the barrier for holes is 0.32 eV above one group's measured value. This design may miss by another amount.", "this_stack": {"electron_barrier_ev": 0.428, "hole_barrier_ev": 3.309, "r2scan_gap_at_one_k_point_ev": 2.369}, "mean_of_all_stacks": {"electron_barrier_ev": 0.627, "hole_barrier_ev": 3.11, "percent_with_a_gap": 100.0}, "partly_crystallised": false, "strongest_bragg_peak_of_the_cations": 0.334, "closest_pair_across_without_hydrogen": {"atoms": "S–O", "angstrom": 2.93}, "hydrogens_on_no_anion": 0, "oxygens_with_two_or_more_hydrogens": 1, "quench_ps": 14.1, "structure_from_learned_potential": {"lattice_angstrom": [[10.97, 0.0, 0.0], [-5.485, 9.5, 0.0], [0.0, 0.0, 26.248]], "sites_fractional": [["W", 0.163, 0.6466, 0.0809], ["S", 0.8306, 0.314, 0.0206], ["S", 0.8279, 0.3129, 0.1392], ["W", 0.329, 0.9789, 0.0804], ["S", 0.997, 0.6477, 0.0214], ["S", 0.9953, 0.6459, 0.1401], ["W", 0.1621, 0.146, 0.0804], ["S", 0.8298, 0.8127, 0.021], ["S", 0.829, 0.814, 0.1398], ["W", 0.3302, 0.4799, 0.0813], ["S", 0.9964, 0.1471, 0.0208], ["S", 0.9947, 0.146, 0.1394], ["W", 0.4957, 0.8136, 0.0802], ["S", 0.1641, 0.4792, 0.0224], ["S", 0.1623, 0.4791, 0.1405], ["W", 0.4967, 0.3138, 0.0799], ["S", 0.1622, 0.9793, 0.0211], ["S", 0.1629, 0.9804, 0.1401], ["W", 0.6626, 0.6465, 0.0805], ["S", 0.329, 0.3137, 0.0211], ["S", 0.3304, 0.3123, 0.1392], ["W", 0.8287, 0.9799, 0.08], ["S", 0.4954, 0.6458, 0.0212], ["S", 0.4966, 0.6479, 0.14], ["W", 0.6627, 0.1461, 0.0797], ["S", 0.328, 0.8119, 0.0209], ["S", 0.3298, 0.8134, 0.1402], ["W", 0.8297, 0.4802, 0.0799], ["S", 0.4956, 0.1463, 0.0206], ["S", 0.4963, 0.1474, 0.1391], ["W", 0.9963, 0.8132, 0.0807], ["S", 0.6632, 0.4808, 0.0206], ["S", 0.6633, 0.4799, 0.1393], ["W", 0.9956, 0.3127, 0.0806], ["S", 0.6624, 0.9797, 0.0203], ["S", 0.6625, 0.9806, 0.1395], ["Ga", 0.0891, 0.3548, 0.2724], ["O", 0.4345, 0.4405, 0.5003], ["O", 0.2134, 0.7504, 0.4396], ["Ga", 0.6888, 0.3683, 0.6369], ["Al", 0.639, 0.2767, 0.3783], ["O", 0.3636, 0.0468, 0.6203], ["O", 0.6898, 0.2907, 0.839], ["O", 0.6704, 0.7086, 0.3276], ["O", 0.2335, 0.5161, 0.4699], ["Al", 0.4662, 0.3583, 0.7219], ["O", 0.4532, 0.8275, 0.2793], ["O", 0.0605, 0.5652, 0.6626], ["O", 0.1076, 0.523, 0.5643], ["Al", 0.0937, 0.4096, 0.513], ["O", 0.7615, 0.0092, 0.5737], ["Ga", 0.9929, 0.7885, 0.5014], ["Al", 0.3325, 0.8555, 0.4915], ["O", 0.8779, 0.0513, 0.6697], ["O", 0.5865, 0.9048, 0.3762], ["Al", 0.0947, 0.7908, 0.2894], ["Al", 0.8946, 0.9558, 0.5707], ["O", 0.0597, 0.232, 0.3267], ["O", 0.9142, 0.6594, 0.7902], ["O", 0.9324, 0.771, 0.2535], ["Ga", 0.8381, 0.1739, 0.4529], ["O", 0.9332, 0.6778, 0.5763], ["O", 0.4171, 0.0049, 0.4486], ["O", 0.3458, 0.5372, 0.6015], ["O", 0.9431, 0.3659, 0.2507], ["O", 0.6087, 0.2787, 0.578], ["O", 0.5709, 0.4978, 0.6016], ["Ga", 0.82, 0.4473, 0.4744], ["Al", 0.0184, 0.0131, 0.4513], ["O", 0.4563, 0.7974, 0.4749], ["O", 0.1873, 0.9858, 0.2841], ["O", 0.2695, 0.5086, 0.2768], ["Ga", 0.7595, 0.0999, 0.6333], ["O", 0.0844, 0.3448, 0.676], ["Ga", 0.1863, 0.0106, 0.6322], ["O", 0.0804, 0.8268, 0.6562], ["Ga", 0.3437, 0.1015, 0.3279], ["Ga", 0.1256, 0.1194, 0.2904], ["O", 0.74, 0.9215, 0.7607], ["O", 0.5302, 0.2794, 0.6778], ["O", 0.057, 0.1105, 0.7638], ["O", 0.9752, 0.6109, 0.4903], ["Al", 0.3397, 0.3879, 0.2653], ["Ga", 0.6096, 0.6827, 0.6024], ["O", 0.6979, 0.008, 0.4773], ["Ga", 0.5706, 0.9879, 0.311], ["O", 0.575, 0.0028, 0.6561], ["Ga", 0.0601, 0.1773, 0.6975], ["O", 0.3267, 0.2548, 0.3086], ["O", 0.3461, 0.6408, 0.3631], ["Ga", 0.9485, 0.3935, 0.6926], ["O", 0.8424, 0.7566, 0.7038], ["Al", 0.0618, 0.6491, 0.5518], ["O", 0.7675, 0.4584, 0.4084], ["O", 0.1829, 0.8265, 0.5311], ["O", 0.9163, 0.9108, 0.5071], ["Ga", 0.4773, 0.0896, 0.6847], ["Al", 0.8966, 0.7147, 0.6387], ["O", 0.19, 0.1215, 0.4765], ["O", 0.1899, 0.1183, 0.687], ["Al", 0.9022, 0.0897, 0.3486], ["O", 0.8938, 0.4096, 0.756], ["O", 0.62, 0.4529, 0.7595], ["O", 0.3132, 0.7391, 0.654], ["O", 0.3876, 0.225, 0.7693], ["O", 0.0195, 0.8554, 0.4326], ["Ga", 0.7658, 0.8665, 0.6976], ["O", 0.1452, 0.6736, 0.2589], ["O", 0.0763, 0.2515, 0.5301], ["O", 0.334, 0.277, 0.5829], ["O", 0.4956, 0.2891, 0.4122], ["O", 0.4751, 0.9589, 0.5446], ["Al", 0.2184, 0.0764, 0.7523], ["O", 0.8053, 0.5368, 0.6676], ["Al", 0.8437, 0.7762, 0.3131], ["O", 0.7601, 0.366, 0.3241], ["O", 0.6365, 0.1303, 0.2471], ["O", 0.4637, 0.8557, 0.7456], ["O", 0.9319, 0.0935, 0.4172], ["O", 0.5917, 0.7621, 0.6644], ["Al", 0.5154, 0.3667, 0.5443], ["Ga", 0.5427, 0.7166, 0.3694], ["Al", 0.3889, 0.4172, 0.6253], ["O", 0.2226, 0.8051, 0.3364], ["Ga", 0.6264, 0.0064, 0.7782], ["Ga", 0.7922, 0.5882, 0.7372], ["O", 0.9421, 0.6927, 0.3365], ["O", 0.6687, 0.4539, 0.4999], ["Al", 0.3587, 0.1364, 0.4488], ["Al", 0.4787, 0.826, 0.6809], ["Ga", 0.579, 0.2707, 0.7875], ["O", 0.1815, 0.7079, 0.7601], ["Al", 0.6016, 0.9079, 0.5298], ["O", 0.0041, 0.4382, 0.8437], ["O", 0.0974, 0.5656, 0.9279], ["O", 0.2521, 0.0492, 0.3903], ["O", 0.081, 0.0429, 0.5841], ["O", 0.0974, 0.7336, 0.8594], ["Ga", 0.2017, 0.5919, 0.4102], ["O", 0.5152, 0.1185, 0.3388], ["Ga", 0.2013, 0.5426, 0.6302], ["Al", 0.8952, 0.5184, 0.3578], ["O", 0.9216, 0.9186, 0.8422], ["Al", 0.1926, 0.1906, 0.5398], ["O", 0.168, 0.2553, 0.2377], ["Al", 0.2959, 0.6877, 0.3018], ["O", 0.9181, 0.3458, 0.4839], ["Al", 0.4649, 0.1056, 0.5644], ["Al", 0.8479, 0.3075, 0.8166], ["O", 0.191, 0.9483, 0.7988], ["Ga", 0.56, 0.4614, 0.4452], ["O", 0.8092, 0.8035, 0.6098], ["O", 0.4242, 0.1851, 0.5134], ["Al", 0.3195, 0.8833, 0.7777], ["Al", 0.7853, 0.2576, 0.2805], ["O", 0.7736, 0.1119, 0.317], ["O", 0.9389, 0.9634, 0.3217], ["O", 0.3789, 0.4233, 0.6903], ["O", 0.4617, 0.9619, 0.8251], ["Ga", 0.438, 0.6135, 0.4876], ["O", 0.0397, 0.5028, 0.3737], ["O", 0.8039, 0.2823, 0.6469], ["O", 0.5711, 0.7348, 0.5419], ["O", 0.5489, 0.6203, 0.428], ["Ga", 0.0352, 0.5877, 0.8045], ["O", 0.3096, 0.9701, 0.719], ["Ga", 0.1697, 0.8534, 0.3966], ["Ga", 0.0163, 0.831, 0.8285], ["Al", 0.8955, 0.0239, 0.8002], ["O", 0.4998, 0.4733, 0.2358], ["Ga", 0.1724, 0.7486, 0.6905], ["O", 0.6027, 0.1464, 0.7448], ["O", 0.6935, 0.1756, 0.4154], ["O", 0.8153, 0.1314, 0.8124], ["Al", 0.5643, 0.9844, 0.431], ["H", 0.5739, 0.138, 0.2234], ["H", 0.5487, 0.5742, 0.2372], ["H", 0.9337, 0.8169, 0.222], ["H", 0.0815, 0.5903, 0.2398], ["H", 0.1947, 0.5915, 0.9312], ["H", 0.469, 0.0188, 0.8541], ["H", 0.0889, 0.6875, 0.8928], ["H", 0.0602, 0.5004, 0.8974]]}, "structure_after_r2scan": {"lattice_angstrom": [[10.97, 0.0, 0.0], [-5.485, 9.5, 0.0], [0.0, 0.0, 26.248]], "sites_fractional": [["W", 0.1552, 0.6309, 0.0831], ["S", 0.8231, 0.298, 0.0223], ["S", 0.8202, 0.2968, 0.1417], ["W", 0.321, 0.9635, 0.0825], ["S", 0.9891, 0.6326, 0.0235], ["S", 0.9875, 0.6297, 0.1427], ["W", 0.1553, 0.1312, 0.083], ["S", 0.8221, 0.7973, 0.0231], ["S", 0.8208, 0.7984, 0.1422], ["W", 0.3229, 0.4643, 0.0836], ["S", 0.9891, 0.1315, 0.0229], ["S", 0.9873, 0.1298, 0.1426], ["W", 0.4886, 0.7978, 0.0825], ["S", 0.1566, 0.4636, 0.0243], ["S", 0.155, 0.4638, 0.1431], ["W", 0.4896, 0.2984, 0.082], ["S", 0.1543, 0.9641, 0.0231], ["S", 0.1556, 0.9647, 0.1429], ["W", 0.6548, 0.6304, 0.0828], ["S", 0.3216, 0.2981, 0.023], ["S", 0.3244, 0.2971, 0.1421], ["W", 0.8215, 0.9648, 0.0823], ["S", 0.4881, 0.6301, 0.0231], ["S", 0.4895, 0.6327, 0.1428], ["W", 0.6554, 0.1306, 0.0819], ["S", 0.3209, 0.7966, 0.0228], ["S", 0.3226, 0.7981, 0.1426], ["W", 0.8218, 0.4643, 0.0822], ["S", 0.4877, 0.1302, 0.0224], ["S", 0.4886, 0.1311, 0.1414], ["W", 0.9886, 0.7978, 0.0832], ["S", 0.6558, 0.4652, 0.0223], ["S", 0.656, 0.4638, 0.1422], ["W", 0.9882, 0.2971, 0.083], ["S", 0.655, 0.9637, 0.0222], ["S", 0.655, 0.9647, 0.1422], ["Ga", 0.0924, 0.3619, 0.2716], ["O", 0.4375, 0.4457, 0.4992], ["O", 0.2159, 0.756, 0.4385], ["Ga", 0.6899, 0.3706, 0.6359], ["Al", 0.6406, 0.2831, 0.3777], ["O", 0.3653, 0.05, 0.6191], ["O", 0.6918, 0.293, 0.8376], ["O", 0.6736, 0.7147, 0.3265], ["O", 0.2355, 0.5206, 0.469], ["Al", 0.4674, 0.3608, 0.721], ["O", 0.4596, 0.8326, 0.2794], ["O", 0.0631, 0.5682, 0.6625], ["O", 0.1111, 0.53, 0.5632], ["Al", 0.0961, 0.4149, 0.512], ["O", 0.7626, 0.0124, 0.5727], ["Ga", 0.9906, 0.7916, 0.5007], ["Al", 0.335, 0.8603, 0.4902], ["O", 0.8789, 0.0529, 0.6684], ["O", 0.5907, 0.9119, 0.3757], ["Al", 0.0995, 0.7977, 0.2886], ["Al", 0.8948, 0.959, 0.5701], ["O", 0.0621, 0.2394, 0.3262], ["O", 0.9181, 0.6613, 0.7882], ["O", 0.936, 0.7756, 0.2544], ["Ga", 0.8409, 0.1795, 0.4526], ["O", 0.9369, 0.6867, 0.5743], ["O", 0.4208, 0.0111, 0.4481], ["O", 0.3501, 0.5437, 0.6009], ["O", 0.9462, 0.3736, 0.2504], ["O", 0.6095, 0.2819, 0.577], ["O", 0.5715, 0.5007, 0.6005], ["Ga", 0.8223, 0.452, 0.4735], ["Al", 0.0195, 0.0171, 0.4503], ["O", 0.4578, 0.8008, 0.4747], ["O", 0.1904, 0.9919, 0.2841], ["O", 0.2729, 0.5153, 0.277], ["Ga", 0.761, 0.1029, 0.6322], ["O", 0.0851, 0.3452, 0.6746], ["Ga", 0.1879, 0.0134, 0.6309], ["O", 0.0814, 0.8295, 0.655], ["Ga", 0.3458, 0.1065, 0.3281], ["Ga", 0.1291, 0.1265, 0.2906], ["O", 0.7407, 0.9226, 0.759], ["O", 0.5317, 0.2816, 0.677], ["O", 0.0576, 0.1102, 0.7625], ["O", 0.9773, 0.616, 0.4892], ["Al", 0.344, 0.3949, 0.2669], ["Ga", 0.6097, 0.6853, 0.6011], ["O", 0.6991, 0.0141, 0.4764], ["Ga", 0.5747, 0.9956, 0.31], ["O", 0.577, 0.0056, 0.6553], ["Ga", 0.0617, 0.1785, 0.6963], ["O", 0.3271, 0.2596, 0.3104], ["O", 0.3493, 0.6474, 0.3627], ["Ga", 0.951, 0.3952, 0.6913], ["O", 0.8446, 0.759, 0.7029], ["Al", 0.0659, 0.6566, 0.5502], ["O", 0.768, 0.4665, 0.4079], ["O", 0.1863, 0.8332, 0.5297], ["O", 0.9168, 0.9161, 0.5064], ["Ga", 0.4782, 0.0916, 0.6836], ["Al", 0.898, 0.7182, 0.6373], ["O", 0.1905, 0.1247, 0.4761], ["O", 0.1922, 0.1202, 0.6861], ["Al", 0.9056, 0.0971, 0.348], ["O", 0.893, 0.4095, 0.7542], ["O", 0.6228, 0.4545, 0.7579], ["O", 0.3148, 0.7442, 0.6527], ["O", 0.3889, 0.2264, 0.7682], ["O", 0.0191, 0.8588, 0.4322], ["Ga", 0.767, 0.8679, 0.6958], ["O", 0.1492, 0.6797, 0.2587], ["O", 0.0785, 0.2573, 0.5299], ["O", 0.3342, 0.2809, 0.5819], ["O", 0.4971, 0.2939, 0.4118], ["O", 0.4773, 0.9625, 0.5439], ["Al", 0.2193, 0.0777, 0.7515], ["O", 0.8073, 0.5403, 0.6656], ["Al", 0.8485, 0.7836, 0.3134], ["O", 0.7625, 0.3728, 0.324], ["O", 0.6374, 0.1373, 0.248], ["O", 0.4648, 0.8585, 0.7442], ["O", 0.9344, 0.0992, 0.4168], ["O", 0.5919, 0.7636, 0.6633], ["Al", 0.5168, 0.3704, 0.5431], ["Ga", 0.5459, 0.7237, 0.3683], ["Al", 0.3897, 0.4206, 0.6244], ["O", 0.2268, 0.8111, 0.3358], ["Ga", 0.6275, 0.0076, 0.7771], ["Ga", 0.795, 0.5898, 0.7357], ["O", 0.9477, 0.7012, 0.3375], ["O", 0.6711, 0.4584, 0.4994], ["Al", 0.3599, 0.1409, 0.448], ["Al", 0.4804, 0.8288, 0.6797], ["Ga", 0.5806, 0.2731, 0.7863], ["O", 0.1843, 0.7098, 0.7592], ["Al", 0.6025, 0.9106, 0.5282], ["O", 0.0057, 0.4384, 0.8417], ["O", 0.0826, 0.5599, 0.9281], ["O", 0.2529, 0.0523, 0.3903], ["O", 0.0811, 0.0462, 0.5835], ["O", 0.0981, 0.7338, 0.8588], ["Ga", 0.2042, 0.5975, 0.4092], ["O", 0.5172, 0.1232, 0.3395], ["Ga", 0.2049, 0.5504, 0.6287], ["Al", 0.8971, 0.5253, 0.3576], ["O", 0.9215, 0.9178, 0.8404], ["Al", 0.1926, 0.1936, 0.5391], ["O", 0.1734, 0.2632, 0.2381], ["Al", 0.3002, 0.6933, 0.3008], ["O", 0.9202, 0.3511, 0.4839], ["Al", 0.4664, 0.1087, 0.5631], ["Al", 0.8489, 0.3084, 0.8148], ["O", 0.1924, 0.9493, 0.7978], ["Ga", 0.5642, 0.4678, 0.4442], ["O", 0.8098, 0.8068, 0.6094], ["O", 0.4253, 0.1893, 0.5126], ["Al", 0.3212, 0.8855, 0.7769], ["Al", 0.7886, 0.2652, 0.2801], ["O", 0.7771, 0.1196, 0.3167], ["O", 0.9426, 0.9702, 0.3221], ["O", 0.3804, 0.4259, 0.6893], ["O", 0.4629, 0.9622, 0.8243], ["Ga", 0.4404, 0.6179, 0.486], ["O", 0.0397, 0.5077, 0.3743], ["O", 0.8049, 0.2848, 0.6458], ["O", 0.5759, 0.7391, 0.5403], ["O", 0.5527, 0.6265, 0.4269], ["Ga", 0.0382, 0.5896, 0.8037], ["O", 0.3104, 0.9714, 0.7178], ["Ga", 0.1681, 0.8557, 0.3955], ["Ga", 0.0179, 0.8314, 0.8274], ["Al", 0.8957, 0.0242, 0.7988], ["O", 0.5098, 0.4809, 0.2419], ["Ga", 0.1743, 0.7531, 0.69], ["O", 0.6024, 0.1469, 0.7439], ["O", 0.6976, 0.1846, 0.4153], ["O", 0.8156, 0.132, 0.8111], ["Al", 0.5684, 0.9939, 0.4295], ["H", 0.5738, 0.1444, 0.2246], ["H", 0.5681, 0.5776, 0.2521], ["H", 0.9338, 0.8158, 0.222], ["H", 0.088, 0.5996, 0.2376], ["H", 0.1759, 0.5774, 0.9355], ["H", 0.4686, 0.0131, 0.8549], ["H", 0.0868, 0.6864, 0.8922], ["H", 0.0504, 0.4957, 0.8977]]}, "definitions": "The barrier for holes is the channel's valence edge less the insulator's, and that for electrons is the insulator's conduction edge less the channel's. By our own rule, the glass's valence edge passes over one filled level for every 20 anions, which in oxides usually puts it 0.2 to 0.7 eV under the highest, and with nitrogen can put it further. Its conduction edge passes over up to as many empty levels that are spread over fewer than ten atoms.", "run_times": ["r²SCAN and HSE06 on the channel in our DFT code, 2 runs (3 to 12 atoms): 22 to 28 s each on 16 vCPUs (AMD EPYC, Intel Xeon).", "melt, quench and vibrations of the glass with PET-MAD, 6 runs (125 atoms): 2,563 to 3,198 s each on 4 vCPUs (AMD EPYC).", "r²SCAN relaxation of the glass in our DFT code, 6 runs (125 atoms): 83 to 258 s each on 16 vCPUs (AMD EPYC).", "levels of the glass in our DFT code, once with HSE06 and twice with dielectric-dependent PBE0, 6 runs (125 atoms): 264 to 330 s each on 16 vCPUs (AMD EPYC).", "melt and quench of the film with PET-MAD, 16 runs (147 atoms): 2,239 to 4,071 s each on 4 vCPUs (AMD EPYC).", "relaxation of the sheet on the film with PET-MAD and D3, 16 runs (183 atoms): 421 to 1,337 s each on 4 vCPUs (AMD EPYC).", "r²SCAN+rVV10 relaxation of the stack in our DFT code, 16 runs (183 atoms): 69 to 133 s each on 16 vCPUs (AMD EPYC, Intel Xeon)."]}